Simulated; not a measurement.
{"formula": "YSc2", "space_group": "Cmcm", "property": "optical response and colour of a metal", "method": {"name": "r²SCAN", "program": "dft", "known_error": "In our tests on 21 metals, its reflectance near 633 nm missed the measured one by 4 percentage points in the median, but by 19 to 28 in copper, TiN and AuAl₂, and in an earlier test by 38 in VN."}, "notes": ["The spectrum is that of independent particles, without local fields or spin–orbit coupling. The free electrons' damping isn't calculated, but taken as 0.1 eV. The transitions between bands are smeared by 0.1 eV, and their lifetimes, which would smooth peaks and dips, are left out.", "A reflectance is a flat surface's at normal incidence, and the colour is that of its mirror reflection in daylight. They and ε are means over polarisations. The film is free-standing and has that mean ε, and the sunlight is AM1.5G. The sphere is far smaller than the wavelength, and a value for a range is a mean over photon energy.", "These are the figures of the magnetic order that is given, and can change much with that order. The plasma energy and colour can be far off if the moments are false.", "The lowest plasmon is taken as the first energy at which ε₁ rises through zero with an ε₂ under 2, or under 5 if that zero is sharp. The strongest peak of energy loss can lie far higher.", "The remaining notes are on the crystal's structure and ground state.", "r²SCAN can give a metal moments that are too large, or that the real one lacks, and can choose the wrong order."], "structure": {"cell": {"a": 3.418, "b": 17.701, "c": 5.513}, "sites": [["Y", "4c", 0, 0.1101, 0.25], ["Sc", "4c", 0, 0.4439, 0.25], ["Sc", "4c", 0, 0.7789, 0.25]], "relaxed_in": "r²SCAN", "starting_structure": "a calculated one from the Alexandria database"}, "values": {"unscreened_plasma_energy_of_free_electrons_eV": 2.83, "least_unscreened_plasma_energy_over_polarisations_eV": 2.26, "polarisation_of_plasmon_and_onset": "along c", "lowest_plasmon_eV": 7.55, "interband_onset_eV": null, "reflectance_percent": {"450 nm": 57, "550 nm": 54, "633 nm": 55, "650 nm": 54}, "permittivity_at_633_nm": {"ε1": -0.88, "ε2": 20}, "interband_ε2": {"0.5 eV": 23, "0.75 eV": 29, "1 eV": 28, "1.25 eV": 25, "1.5 eV": 20, "2 eV": 19, "3 eV": 9.3, "5 eV": 4.3}, "plasmonic_quality_−ε1/ε2_at_633_nm": 0.04, "colour_CIELAB": {"L*": 79, "a*": 1, "b*": -3, "C*": 3}, "sunlight_absorbed_by_an_opaque_piece_percent": 45, "daylight_through_a_10_nm_film_percent": 25, "width_of_hyperbolic_range_eV": 0.0, "absorption_of_a_small_sphere_in_water_um2_per_um3": {"400 to 700 nm": 19, "700 to 1350 nm": 5.8}, "mean_interband_ε2_from_800_to_2500_nm": 26}, "ground_state": {"method": "r²SCAN", "program": "dft", "energy_above_hull_meV_per_atom": 40, "magnetic_order": "ferromagnetic"}, "notes_on_the_results": {"notes": ["The free electrons' plasma energy is 2.83 eV (2.6 along a, 2.3 along b and 3.5 along c). The plasmon is given for light polarised along c, where the crystal conducts best. That polarisation's ε₁ first rises through zero at 0.60 eV, but with an ε₂ of 25 that is too damped to count as a plasmon. The lowest zero that is sharp, or has little loss, is the plasmon at 7.55 eV. By axis, the lowest plasmons are: none under 8 eV (a zero at 0.49 eV is too damped) along a, 7.85 eV (a zero at 0.48 eV is too damped) along b and 7.55 eV (a zero at 0.60 eV is too damped) along c.", "Up to 8 eV, the mean ε₂ of the transitions between bands has local peaks of 30 at 0.8 eV and 3.7 at 6.5 eV. For light polarised along c, the ε₂ of the transitions between bands is already over 1 at 0.3 eV, the lowest energy that is looked at, so no onset is given. A clear window, in which it stays under 1 just above the plasmon, is looked for only where the plasmon lies under 5 eV.", "At 633 nm, depending on the polarisation, it reflects 56% along a, 55% along b and 53% along c, a contrast of 3 points.", "The absorption of a small sphere of it in water has no strong, clear peak between 0.5 and 5 eV, but rises to 113 μm² per μm³ by 5 eV. The sphere's plasmon needs ε₁ near −3.5 and a small ε₂.", "From 5.70 eV to 6.51 eV, ε₁ is negative for one polarisation and positive for another, and that is the widest of several such stretches. But to count as hyperbolic it has to be larger in size than ε₂ in both, and no such range is 0.05 eV wide. Within that stretch it comes nearest at 6.16 eV, where ε is −0.94 + 3.6i along a, 0.67 + 3.5i along b and −0.22 + 2.9i along c."]}, "run_times": {"this_property": ["r²SCAN single point with independent-particle optics (6 atoms, 560 k-points, 280-point k-mesh for the optics, 114 bands, k·p interpolation between the k-points, spin-polarised): 54 s on 16 vCPUs (Intel Xeon)."]}}